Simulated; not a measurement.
{"formula": "MnRhIr2", "space_group": "I-4m2", "property": "orbital make-up of the electronic states", "method": {"name": "r²SCAN, with Löwdin's projections of the states", "program": "our DFT code", "known_error": "In our tests on 61 crystals, our DFT code and VASP agreed within 0.05 eV on a centre and 1 point on a share nine times in ten, but another choice of orbitals often changes a share by 10 to 60% of itself, and typically moves a centre by 0.1 eV, or by 0.3 for an early metal's d and 0.7 for a metal's p."}, "notes": ["Our DFT code projects the states on free atoms' orbitals, made orthogonal by Löwdin's method, and our own script averages over energy, so counts and shares are approximate.", "A shell's centre is the mean energy of the middle 80% of its filled states, over all its element's atoms, and its marks are the means around their 10% and 90% points. Its count includes its share of the bonds, so a formally empty shell has one too.", "Energies are from the Fermi level, and states are counted down to −12 eV. A shell may have gaps between its marks, so its centre is a mean and needn't be a level. Weight in a distant band can pull a mark far out, and the centre too.", "Densities of states are of both spins, and are converged to about 5%, except beside narrow peaks and in dips. Those at the Fermi level are averaged over about 0.1 eV, so beside a steep edge they take in its tail.", "The rest of the states lies in shells that aren't named, such as most elements' outer s, or in no orbital, as between the atoms. Most metals' empty p shells aren't projected on, so their neighbours' counts and shares take in part of that weight.", "These states are calculated without spin–orbit coupling, which would split Ir 5d.", "The remaining notes are on the crystal's structure and ground state.", "r²SCAN can give a metal moments that are too large, or that the real one lacks, and can choose the wrong order."], "structure": {"cell": {"a": 3.808, "c": 7.649}, "sites": [["Mn", "2a", 0, 0, 0], ["Rh", "2c", 0, 0.5, 0.25], ["Ir", "2b", 0, 0, 0.5], ["Ir", "2d", 0, 0.5, 0.75]], "relaxed_in": "r²SCAN", "starting_structure": "a calculated one from the Alexandria database"}, "values": {"filled_shells": {"Mn 3d": {"electrons_per_atom": 5.5, "centre_eV": -3.01, "lower_mark_eV": -5.5, "upper_mark_eV": -1.0}, "Rh 4d": {"electrons_per_atom": 8.2, "centre_eV": -3.16, "lower_mark_eV": -5.9, "upper_mark_eV": -0.8}, "Ir 5d": {"electrons_per_atom": 7.9, "centre_eV": -3.54, "lower_mark_eV": -6.0, "upper_mark_eV": -0.8}}, "states_at_the_fermi_level_per_eV_per_atom": 0.9, "mean_states_per_eV_per_atom_in_ranges_from_the_fermi_level": {"−1.5 to 0 eV": 1.05, "−0.3 to 0 eV": 0.85, "0 to 0.3 eV": 0.76, "0 to 1.5 eV": 0.81}, "shares_at_the_fermi_level_percent": {"Ir 5d": 50, "Rh 4d": 26, "Mn 3d": 16, "the rest": 8}, "states_at_the_fermi_level_per_eV_per_atom_of_its_element": {"Mn 3d": 0.57, "Rh 4d": 0.92, "Ir 5d": 0.9}}, "ground_state": {"method": "r²SCAN", "program": "our DFT code", "energy_above_hull_meV_per_atom": 6, "magnetic_order": "antiferromagnetic"}, "notes_on_the_results": {"notes": ["Within 1.5 eV of the Fermi level the density of states, per eV and atom and averaged over about 0.1 eV, is highest (1.43) at the lower end of that range. Within 1.5 eV of the Fermi level it is lowest (0.38) at +1.35 eV."]}, "run_times": {"this_property": ["Our DFT code, r²SCAN single point with density of states (8 atoms, 405 k-points, 2,601-point k-mesh for the density of states, spin-polarised): 38 s on 16 vCPUs (Intel Xeon)."]}}